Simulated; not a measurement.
{"formula": "Na3Bi2UTe6", "space_group": "C2/m", "property": "band gap", "method": {"name": "HSE06, without phonons or spin–orbit coupling", "program": "dft", "known_error": "We have no test on such magnets, and in our tests on four magnetic dioxides of actinides HSE06 missed the measured gap by 0.3 eV on average."}, "notes": ["Whether the gap is direct is judged in the zone of the magnetic cell, which is twice as large as the crystal's primitive cell and folds its bands.", "Spin–orbit coupling, which is left out, may narrow or close this gap.", "In our tests on 266 insulators with bismuth, it took 0.45 eV off the gap in the median, and up to 1.7.", "HSE06 with spin–orbit coupling isn't set up here for magnets.", "The remaining notes are on the crystal's structure and ground state.", "A partly filled 5f shell has several states in r²SCAN, and a calculation can end in one that is up to 0.1 eV per atom above the lowest, with another gap and another ranking of the magnetic orders.", "The ground state's moments on uranium are the spins alone, without the orbital moments that spin–orbit coupling brings. The real moments on uranium, and their order, may be quite different, or they may vanish.", "The ground state's band edges weren't searched for again with spin–orbit coupling, so its gap with that may be too wide. The ground state's two gaps alone don't show whether spin–orbit coupling has inverted the bands.", "r²SCAN+rVV10 can choose the wrong magnetic order, or give one to a crystal that really has none."], "structure": {"cell": {"a": 7.788, "b": 13.492, "c": 7.884, "beta": 109.2}, "sites": [["Na", "2a", 0, 0, 0], ["Na", "4g", 0, 0.3306, 0], ["Bi", "4h", 0, 0.1665, 0.5], ["U", "2d", 0, 0.5, 0.5], ["Te", "4i", 0.2442, 0, 0.7426], ["Te", "8j", 0.2483, 0.3316, 0.7404]], "relaxed_in": "r²SCAN+rVV10", "starting_structure": "a calculated one from the Alexandria database"}, "values": {"band_gap_eV": 1.61, "gap_type": "indirect", "least_direct_gap_eV": 1.66, "band_gap_with_spin_orbit_eV": null}, "ground_state": {"method": "r²SCAN+rVV10", "program": "dft", "energy_above_hull_meV_per_atom": 8, "band_gap_eV": 0.73, "band_gap_with_spin_orbit_eV": 0.21, "magnetic_order": "antiferromagnetic"}, "run_times": {"this_property": ["HSE06 single point with band energies, 2 runs (24 atoms, 12 k-points, bands at 10 k-points, spin-polarised): 2.4 to 2.7 h each on 32 vCPUs (Intel Xeon).", "PBEsol+U single point, 2 runs (24 atoms, 4 k-points, spin-polarised): 89 s to 2.8 min each on 4 vCPUs (Intel Xeon).", "PBEsol+U search for the lowest filling of the orbitals (24 atoms, 4 k-points, spin-polarised, light settings): 3.0 min on 4 vCPUs (Intel Xeon).", "Together these used 162 vCPU-hours."]}}